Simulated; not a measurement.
{"formula": "Nb2Co2Pt", "space_group": "P4/mbm", "property": "magnetocrystalline anisotropy and orbital moments", "method": {"name": "r²SCAN with spin–orbit coupling, in the projected form, by second variation, summed by tetrahedra, without the spins' canting", "program": "dft", "known_error": "On 20 ferromagnetic metals in our tests, given their measured structures and orders, it had the measured easy direction for 16 and the anisotropy constant within a factor of two for 10, but another order can reverse its sign. r²SCAN has no unique form for spins that can tilt. On 60 random magnets with small cells, in the DFT code but with smearing, older PAW data and coarser k-meshes, the spin–orbit part in its multicollinear form, which we trust less, differed from the projected form's by a median of 21%, and had the other sign for 6."}, "notes": ["With so heavy an element, second variation can be a third off a self-consistent result.", "The anisotropy is for 0 K, and includes the dipolar energy. We haven't tested the orbital moments against measurements.", "The remaining notes are on the crystal's structure and ground state.", "r²SCAN puts the magnetic metals Cr, Fe and Co too low in energy beside many of their compounds, so one that has been made can seem unstable, most of all where that element is among its competing phases.", "r²SCAN can give a metal moments that are too large, or that the real one lacks, and can choose the wrong order."], "values": {"anisotropy_constant_MJ_per_m3": 0.12, "anisotropy_energy_meV_per_magnetic_atom": 0.027, "easy_axis": "c", "direction_is_clear_of_the_k_point_error": true, "orbital_moments_μB": {"spins along c": {"Co": 0.021}, "spins along a": {"Co": 0.028}}}, "structure": {"cell": {"a": 6.866, "c": 3}, "sites": [["Nb", "4g", 0.1726, 0.6726, 0], ["Co", "4h", 0.3713, 0.8713, 0.5], ["Pt", "2b", 0, 0, 0.5]], "relaxed_in": "r²SCAN", "starting_structure": "a calculated one from the Open Quantum Materials Database"}, "ground_state": {"method": "r²SCAN", "program": "dft", "energy_above_hull_meV_per_atom": 21, "magnetic_order": "antiferromagnetic"}, "notes_on_the_results": {"notes": ["In the calculated order, spins are parallel out to 3.00 Å, and opposed in all of the Co–Co pairs at 3.82 Å and in none at 3.91 Å. The real crystal's pattern can be another.", "Spin–orbit coupling is added to the collinear state by second variation. In r²SCAN the spin moments within atomic spheres are Co ±0.74 μB.", "The easy axis is c. Spins at right angles to it, along a, cost 0.0269 meV per magnetic atom more, so K = 0.122 MJ/m³, to within about 0.028 from the k-points and how they are summed.", "In meV per magnetic atom, the energy along a less that along c is made of +0.0361 from spin–orbit coupling in second variation with smearing, −0.0118 from removing the smearing and +0.0025 from the dipolar fields between the atoms (without a sample's shape). Half the change in each element's spin–orbit energy is Nb +0.0330, Co −0.0029, Pt +0.0053. That splits what two elements cause together equally between them, and would add up to the first part if second order were exact.", "Orbital moments are means over a site's atoms, projected on orthogonalised (Löwdin) atomic orbitals, in second variation, and positive where parallel to the atom's spin.", "The dipolar part is summed over the spin density of the run without spin–orbit coupling. It leaves out each atom's field on itself, taking an atom to be all the points that lie nearest to it. With touching spheres as the atoms, it would be +0.0023 meV per magnetic atom, in place of +0.0025.", "In its projected form, r²SCAN sees the spin density only along the direction that is being tested, so a tilt of the spins away from that direction has no exchange field. Symmetry lets the spins cant when they lie along some of these directions. The projected form leaves out the energy of that canting, which can exceed the whole anisotropy, and reverse its sign.", "The finest k-mesh has 6,912 points. The directions' energies are summed on it by tetrahedra, which have no smearing but converge more slowly with the k-mesh. The density, the spin and orbital moments and the elements' shares have a Gaussian smearing of 0.1 eV. The PAW data and the cutoff, of 627 eV, are the defaults of the DFT code."]}, "run_times": {"this_property": ["r²SCAN single point (10 atoms, 256 k-points, spin-polarised): 39 s on 4 vCPUs (Intel Xeon).", "NumPy and SciPy, dipolar sum over the spin density: 5 s on 4 vCPUs (Intel Xeon).", "r²SCAN single point with force-theorem magnetic anisotropy, continued from the converged state, 2 runs (10 atoms, 256 k-points, spin-polarised): 6.4 min (2,048-point k-mesh for the non-self-consistent bands) and 16 min (6,912-point k-mesh for the non-self-consistent bands) on 4 vCPUs (Intel Xeon).", "Together these used 92 vCPU-minutes."]}}